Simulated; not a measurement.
{"formula": "MgF2", "space_group": "P4_2/mnm", "property": "an insulator's optical gap, which is its quasiparticle gap less the exciton's binding", "method": {"name": "G₀W₀ with the Bethe–Salpeter equation, starting from the crystal as relaxed in r²SCAN", "program": "dft", "as_run": ["Optical gap by G₀W₀ and the Bethe–Salpeter equation, in the DFT code, from r²SCAN's states on its structure from r²SCAN. Spin–orbit coupling, phonons and the ions' screening are left out."], "by_quantity": ["optical gap: G₀W₀ and the Bethe–Salpeter equation, for the lowest exciton, which may be dark or indirect"], "in_general": "The lowest singlet exciton's binding energy is taken off G₀W₀'s gap from r²SCAN, which copper can make 1 eV too low. Spin–orbit coupling, phonons and the ions' screening are left out. The result missed 45 measured optical gaps above 3 eV by 0.4 eV on average, against HSE06's 0.8. It was 0.3 eV too high in d⁰ and f⁰ oxides under 5 eV, probably partly because our basis is incomplete, and averaged 0.3 too low above 5 eV. The DFT code calculates the quasiparticle levels and solves the equation. Our own scripts extrapolate both in k-points and basis, subtract the binding from the gap, and use the Wannier–Mott formula for an exciton that is too wide.", "caveats": ["In our tests on seven fluorides this method lay 0.2 to 1.0 eV under the measured optical gap in six, and 1.4 eV over it in K₂SiF₆.", "No parameter was fitted to measurement, but r²SCAN is G₀W₀'s usual start here because it came nearest to measured gaps in tests, which may have included this crystal."]}, "notes": ["Optical gap by G₀W₀ and the Bethe–Salpeter equation, in the DFT code, from r²SCAN's states on its structure from r²SCAN. Spin–orbit coupling, phonons and the ions' screening are left out.", "In our tests on seven fluorides this method lay 0.2 to 1.0 eV under the measured optical gap in six, and 1.4 eV over it in K₂SiF₆."], "values": {"optical_gap_by_G₀W₀_and_the_Bethe–Salpeter_equation_in_eV": 10.95, "energy_of_the_lowest_direct_exciton_by_G₀W₀_and_the_Bethe–Salpeter_equation_in_eV": 10.95, "excess_of_the_least_direct_gap_over_the_band_gap_by_G₀W₀_before_the_exciton_in_eV": 0, "binding_energy_of_the_exciton_that_the_optical_gap_counts_in_eV": 1.62, "band_gap_by_G₀W₀_before_the_exciton_in_eV": 12.57, "is_found_to_have_a_dark_or_weak_lowest_exciton_with_no_bright_line_within_0.4_eV_(counted_as_no_if_its_brightness_isn't_calculated)": false}, "structure": {"cell": {"a": 4.622, "c": 3.047}, "sites": [["Mg", "2a", 0, 0, 0], ["F", "4f", 0.3029, 0.3029, 0]], "relaxed_in": "r²SCAN", "starting_structure": "a measured one from the Crystallography Open Database"}, "notes_on_the_results": {"notes": ["Band gap by G₀W₀: 12.57 eV, direct, at Γ.", "On r²SCAN's bands, all moved by one shift, the equation binds the lowest singlet exciton by 1.71 eV below the least direct gap, with an electronic permittivity of 1.84 in the random-phase approximation, after numerical corrections to the 1.67 and 1.67 eV that meshes of 175 and 490 k-points give. On G₀W₀'s own levels, by a run on a coarse mesh, that becomes 1.62 eV.", "The lowest singlet is dark, with an oscillator strength under 0.0001 per nm³. It sets the optical gap all the same, since it can still absorb a little, by itself or with a phonon. The first bright line lies about 368 meV above it.", "Optical gap: 10.95 eV, with a numerical error of about 0.13 eV."], "on_the_method": {"uncertainty_of_the_calculation": {"optical gap": "0.13 eV"}}}, "run_times": {"this_calculation": ["G₀W₀@r²SCAN quasiparticle energies with their ground state, 6 runs (6 atoms): from 5 s (12 k-points, 172 bands, 100 eV screening cutoff) to 7.4 min (12 k-points, 1,206 bands, 400 eV screening cutoff) on 4 vCPUs (Intel Xeon), summing to 13 min.", "r²SCAN single point with band energies, 3 runs (6 atoms): from 2 s (128 k-points, bands at 24 k-points) to 5 s (588 k-points, bands at 53 k-points) on 4 vCPUs (Intel Xeon), summing to 10 s.", "r²SCAN DFPT permittivity and Born charges with their ground state (6 atoms, 180 k-points): 21 s on 4 vCPUs (Intel Xeon).", "BSE@r²SCAN singlet and triplet excitons with their ground state and RPA screening, 5 runs (6 atoms): from 8 s (175 k-points, 11 valence and 2 conduction bands, 52 empty bands in the screening, 50 eV screening cutoff) to 48 s (490 k-points, 11 valence and 2 conduction bands, 52 empty bands in the screening, 50 eV screening cutoff) on 16 vCPUs, summing to 2.1 min.", "BSE@G₀W₀@r²SCAN singlet exciton with its quasiparticle energies and ground state (6 atoms, 175 k-points, 11 valence and 2 conduction bands, 148 empty bands in the screening, 100 eV screening cutoff): 4.5 min on 16 vCPUs (Intel Xeon).", "Together these used 2.7 vCPU-hours."]}}